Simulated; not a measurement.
{"series": "Ions by the loss of L from AlF3L (L neutral), in the gas", "what_changes": "the ligand L", "about": "These values are gathered from the members' own records, and the series may have further members that aren't given here. A pair of members is compared in the methods that have both. The methods disagree on it if two put it in opposite orders, each by more than any stated margin, and it's otherwise too close to tell if one is within that margin. Signs are counted likewise. A percentage is null where the mean size is within the margin. Agreement between methods doesn't show that they're right.", "quantities": [{"quantity": "the threshold at 0 K of dissociative ionisation, in eV", "methods_and_checks": ["A threshold is the least energy that an electron has to bring for the parts at rest, with no barrier or resonance calculated, and a negative one means that the step gives out energy. Single points in PySCF, in a triple-zeta basis with diffuse functions (quadruple zeta for CCSD(T)), on ωB97X-D3(BJ) structures, with a shared spin–orbit shift and, unless the value is vertical, zero-point energy. A member may never have been made. Each ion has the lowest form that any start reached. Other isomers weren't searched for, and may lie lower. The check that follows covers only the members that are marked as within it. On 16 measured thresholds of dissociative ionisation (of halomethanes, three hydrides and three carbonyls), ωB97M-V is off by a mean of 0.25 eV (2.1%), which passes the limit of 3% that was set beforehand, as do its trends."], "members": [{"member": "e⁻ + AlF3(C2H4) → AlF3⁺ + C2H4 + 2 e⁻ (L = C2H4, ethylene)", "ωB97M-V": 14.87, "PBE0-D3(BJ)": 14.7, "r²SCAN-D4": 14.52, "B2GP-PLYP-D3(BJ)": 15.06, "CCSD(T)": 15.22}, {"member": "e⁻ + AlF3(CO) → AlF3⁺ + CO + 2 e⁻ (L = CO, carbonyl)", "note": "ωB97M-V is 0.42 eV from CCSD(T) for this value, so the main value is unsure.", "ωB97M-V": 14.73, "PBE0-D3(BJ)": 14.61, "r²SCAN-D4": 14.42, "B2GP-PLYP-D3(BJ)": 15.0, "CCSD(T)": 15.15}, {"member": "e⁻ + AlF3(PMe3) → AlF3⁺ + PMe3 + 2 e⁻ (L = PMe3, trimethylphosphine)", "note": "ωB97M-V is 0.41 eV from CCSD(T) for this value, so the main value is unsure.", "ωB97M-V": 15.64, "PBE0-D3(BJ)": 15.6, "r²SCAN-D4": 15.36, "B2GP-PLYP-D3(BJ)": 15.96, "CCSD(T)": 16.04}, {"member": "e⁻ + AlF3(NHMe2) → AlF3⁺ + HNMe2 + 2 e⁻ (L = NHMe2, dimethylamine)", "note": "ωB97M-V is 0.44 eV from CCSD(T) for this value, so the main value is unsure.", "ωB97M-V": 16.08, "PBE0-D3(BJ)": 15.89, "r²SCAN-D4": 15.72, "B2GP-PLYP-D3(BJ)": 16.34, "CCSD(T)": 16.51}, {"member": "e⁻ + AlF3(py) → AlF3⁺ + pyridine + 2 e⁻ (L = py, pyridine)", "note": "ωB97M-V is 0.43 eV from CCSD(T) for this value, so the main value is unsure.", "ωB97M-V": 15.99, "PBE0-D3(BJ)": 15.83, "r²SCAN-D4": 15.65, "B2GP-PLYP-D3(BJ)": 16.26, "CCSD(T)": 16.41}, {"member": "e⁻ + AlF3(NCMe) → AlF3⁺ + MeCN + 2 e⁻ (L = NCMe, acetonitrile)", "note": "ωB97M-V is 0.41 eV from CCSD(T) for this value, so the main value is unsure.", "ωB97M-V": 15.49, "PBE0-D3(BJ)": 15.34, "r²SCAN-D4": 15.16, "B2GP-PLYP-D3(BJ)": 15.75, "CCSD(T)": 15.9}, {"member": "e⁻ + AlF3(OMe2) → AlF3⁺ + Me2O + 2 e⁻ (L = OMe2, dimethyl ether)", "note": "ωB97M-V is 0.44 eV from CCSD(T) for this value, so the main value is unsure.", "ωB97M-V": 15.68, "PBE0-D3(BJ)": 15.45, "r²SCAN-D4": 15.3, "B2GP-PLYP-D3(BJ)": 15.93, "CCSD(T)": 16.11}, {"member": "e⁻ + AlF3(thf) → AlF3⁺ + THF + 2 e⁻ (L = thf, tetrahydrofuran)", "note": "ωB97M-V is 0.43 eV from CCSD(T) for this value, so the main value is unsure.", "ωB97M-V": 15.83, "PBE0-D3(BJ)": 15.6, "r²SCAN-D4": 15.46, "B2GP-PLYP-D3(BJ)": 16.09, "CCSD(T)": 16.25}, {"member": "e⁻ + AlF3(SMe2) → AlF3⁺ + Me2S + 2 e⁻ (L = SMe2, dimethyl sulfide)", "note": "ωB97M-V is 0.39 eV from CCSD(T) for this value, so the main value is unsure.", "ωB97M-V": 15.43, "PBE0-D3(BJ)": 15.31, "r²SCAN-D4": 15.12, "B2GP-PLYP-D3(BJ)": 15.69, "CCSD(T)": 15.82}], "agreement": {"margin": 0.05, "all methods": {"on_each_member's_sign": {"agree": 9, "disagree": 0}, "on_each_pair's_order": {"agree": 33, "disagree": 1, "too_close_to_tell": 2}}, "PBE0-D3(BJ) against ωB97M-V": {"on_each_member's_sign": {"agree": 9, "disagree": 0}, "on_each_pair's_order": {"agree": 33, "disagree": 0, "too_close_to_tell": 3}, "mean_difference": -0.157, "mean_absolute_difference_as_percent_of_the_mean_size": 1.0, "mean_absolute_difference_in_changes_between_members_as_percent_of_their_mean_size": 12.8}, "r²SCAN-D4 against ωB97M-V": {"on_each_member's_sign": {"agree": 9, "disagree": 0}, "on_each_pair's_order": {"agree": 34, "disagree": 0, "too_close_to_tell": 2}, "mean_difference": -0.337, "mean_absolute_difference_as_percent_of_the_mean_size": 2.2, "mean_absolute_difference_in_changes_between_members_as_percent_of_their_mean_size": 7.2}, "B2GP-PLYP-D3(BJ) against ωB97M-V": {"on_each_member's_sign": {"agree": 9, "disagree": 0}, "on_each_pair's_order": {"agree": 35, "disagree": 0, "too_close_to_tell": 1}, "mean_difference": 0.26, "mean_absolute_difference_as_percent_of_the_mean_size": 1.7, "mean_absolute_difference_in_changes_between_members_as_percent_of_their_mean_size": 6.2}, "CCSD(T) against ωB97M-V": {"on_each_member's_sign": {"agree": 9, "disagree": 0}, "on_each_pair's_order": {"agree": 35, "disagree": 0, "too_close_to_tell": 1}, "mean_difference": 0.408, "mean_absolute_difference_as_percent_of_the_mean_size": 2.6, "mean_absolute_difference_in_changes_between_members_as_percent_of_their_mean_size": 5.0}}}, {"quantity": "the threshold at 0 K of dissociative attachment, with the electron on what remains, in eV", "methods_and_checks": ["A threshold is the least energy that an electron has to bring for the parts at rest, with no barrier or resonance calculated, and a negative one means that the step gives out energy. Single points in PySCF, in a triple-zeta basis with diffuse functions (quadruple zeta for CCSD(T)), on ωB97X-D3(BJ) structures, with a shared spin–orbit shift and, unless the value is vertical, zero-point energy. A member may never have been made. Each ion has the lowest form that any start reached. Other isomers weren't searched for, and may lie lower. Thresholds of attachment aren't checked against measurements."], "members": [{"member": "e⁻ + AlF3(C2H4) → AlF3⁻ + C2H4 (L = C2H4, ethylene)", "ωB97M-V": -0.12, "PBE0-D3(BJ)": -0.33, "r²SCAN-D4": -0.31, "B2GP-PLYP-D3(BJ)": -0.25, "CCSD(T)": -0.27}, {"member": "e⁻ + AlF3(CO) → AlF3⁻ + CO (L = CO, carbonyl)", "ωB97M-V": -0.26, "PBE0-D3(BJ)": -0.42, "r²SCAN-D4": -0.4, "B2GP-PLYP-D3(BJ)": -0.31, "CCSD(T)": -0.34}, {"member": "e⁻ + AlF3(PMe3) → AlF3⁻ + PMe3 (L = PMe3, trimethylphosphine)", "ωB97M-V": 0.64, "PBE0-D3(BJ)": 0.57, "r²SCAN-D4": 0.53, "B2GP-PLYP-D3(BJ)": 0.65, "CCSD(T)": 0.55}, {"member": "e⁻ + AlF3(NHMe2) → AlF3⁻ + HNMe2 (L = NHMe2, dimethylamine)", "ωB97M-V": 1.08, "PBE0-D3(BJ)": 0.86, "r²SCAN-D4": 0.89, "B2GP-PLYP-D3(BJ)": 1.03, "CCSD(T)": 1.02}, {"member": "e⁻ + AlF3(py) → AlF3⁻ + pyridine (L = py, pyridine)", "ωB97M-V": 1.0, "PBE0-D3(BJ)": 0.79, "r²SCAN-D4": 0.82, "B2GP-PLYP-D3(BJ)": 0.95, "CCSD(T)": 0.92}, {"member": "e⁻ + AlF3(NCMe) → AlF3⁻ + MeCN (L = NCMe, acetonitrile)", "ωB97M-V": 0.5, "PBE0-D3(BJ)": 0.31, "r²SCAN-D4": 0.33, "B2GP-PLYP-D3(BJ)": 0.44, "CCSD(T)": 0.41}, {"member": "e⁻ + AlF3(OMe2) → AlF3⁻ + Me2O (L = OMe2, dimethyl ether)", "ωB97M-V": 0.68, "PBE0-D3(BJ)": 0.41, "r²SCAN-D4": 0.47, "B2GP-PLYP-D3(BJ)": 0.62, "CCSD(T)": 0.62}, {"member": "e⁻ + AlF3(thf) → AlF3⁻ + THF (L = thf, tetrahydrofuran)", "ωB97M-V": 0.83, "PBE0-D3(BJ)": 0.57, "r²SCAN-D4": 0.63, "B2GP-PLYP-D3(BJ)": 0.78, "CCSD(T)": 0.76}, {"member": "e⁻ + AlF3(SMe2) → AlF3⁻ + Me2S (L = SMe2, dimethyl sulfide)", "ωB97M-V": 0.44, "PBE0-D3(BJ)": 0.28, "r²SCAN-D4": 0.29, "B2GP-PLYP-D3(BJ)": 0.38, "CCSD(T)": 0.33}], "agreement": {"margin": 0.05, "all methods": {"on_each_member's_sign": {"agree": 9, "disagree": 0}, "on_each_pair's_order": {"agree": 33, "disagree": 1, "too_close_to_tell": 2}}, "PBE0-D3(BJ) against ωB97M-V": {"on_each_member's_sign": {"agree": 9, "disagree": 0}, "on_each_pair's_order": {"agree": 33, "disagree": 0, "too_close_to_tell": 3}, "mean_difference": -0.194, "mean_absolute_difference_as_percent_of_the_mean_size": 31.5, "mean_absolute_difference_in_changes_between_members_as_percent_of_their_mean_size": 12.8}, "r²SCAN-D4 against ωB97M-V": {"on_each_member's_sign": {"agree": 9, "disagree": 0}, "on_each_pair's_order": {"agree": 34, "disagree": 0, "too_close_to_tell": 2}, "mean_difference": -0.171, "mean_absolute_difference_as_percent_of_the_mean_size": 27.7, "mean_absolute_difference_in_changes_between_members_as_percent_of_their_mean_size": 7.0}, "B2GP-PLYP-D3(BJ) against ωB97M-V": {"on_each_member's_sign": {"agree": 9, "disagree": 0}, "on_each_pair's_order": {"agree": 35, "disagree": 0, "too_close_to_tell": 1}, "mean_difference": -0.0556, "mean_absolute_difference_as_percent_of_the_mean_size": 9.4, "mean_absolute_difference_in_changes_between_members_as_percent_of_their_mean_size": 6.4}, "CCSD(T) against ωB97M-V": {"on_each_member's_sign": {"agree": 9, "disagree": 0}, "on_each_pair's_order": {"agree": 35, "disagree": 0, "too_close_to_tell": 1}, "mean_difference": -0.0878, "mean_absolute_difference_as_percent_of_the_mean_size": 14.2, "mean_absolute_difference_in_changes_between_members_as_percent_of_their_mean_size": 5.8}}}]}